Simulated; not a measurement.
{"title": "the first reaction of F₂ near the Si–Si back bond of (*Si)SiF₃, on Si(100)-(2×1), with one F on each dimer atom (after 2 F₂)", "sort": "an etchant's first reaction at a bond", "process": "chemical etching, by neutral molecules or atoms in a vacuum, with no ions, light or solvent", "equation": "the surface + F₂(g) → F (on a further Si42 and a further Si50) + F (on a further Si52), with the surface's Si42–Si50 parted", "notation": "A star marks an atom that is bound to the rest of the solid, a dot a dangling bond, and (g) one molecule or atom in the gas.", "surface": "Si(100)-(2×1), with one F on each dimer atom. Ge took the place of one of the Si atoms that bind the reacting atom to the solid. The surface had already been through (*Ge)(*Si)(*SiF)SiF + F₂(g) → (*Ge)(*Si)SiF₂ + *SiF₂. Then came (*Ge)(*Si)SiF₂ + F₂(g) → (*Si)SiF₃ + *GeF. Each earlier step gave the lowest such product that a search found, whatever its barrier.", "molecules": ["F₂, fluorine"], "method": {"slab": "The slab was cut from the bulk crystal, with 7 atomic layers and an H-capped back. The lowest 2 layers and their H are held. For this record DFT relaxed all but the 32 held atoms of the slab's 84 (GeSi₅₅H₁₆F₁₂), in a periodic cell of 10.87 by 10.87 Å at 90° (1.18 nm²) that is 27.5 Å high.", "dft": "Plane-wave PAW DFT, with a cutoff of 570 eV (around which the plane waves fade out), a 2×2 mesh of k-points shifted from Γ by 0.5 and 0.5 of a step, Gaussian smearing of 0.01 eV and a dipole correction. Each gas is one molecule in a box, at the same cutoff. Structures were converged on r²SCAN+rVV10's own forces, to 0.03 eV/Å unless a doubt says otherwise, by our optimiser, in which a learned potential only chooses the next point. Each energy is then a single point with a search for lower electronic states, magnetic ones included. The values in HSE06-D3(BJ), rev-vdW-DF2 and RPBE are such single points on r²SCAN+rVV10's structures, and not those methods' own minima or saddles. RPBE has no dispersion term, so can put a state that dispersion binds, as it does a large adsorbed molecule, far too high.", "search": "Paths were searched with the potential PET-MAD (PET-MAD-S 1.6, learned from r²SCAN without spin), with D3(BJ) added. From 3 choices of reacting atoms it relaxed 99 poses with the bonds half made, tried to climb from 17 of them to saddles, and drove the bonds from 10 other starts, and found 9 paths, repeats included. The choices were of these sorts: end on; side on. 2 of the lowest paths were then tried in DFT. The record gives one that runs downhill from the gas if there is one, and otherwise the lowest, preferring those without side reactions. Each saddle has a negative curvature in DFT, and was followed down on both sides. A lower path, or another reaction altogether, may exist. Any barrier between the gas and the path's start wasn't searched for in DFT. Beside those counts, a second search from 39 new starts, with another learned potential, offered DFT no further path. Paths that begin after some other reaction were refused. That was so for 1 of the first search's tries, so another reaction may come first.", "zero_point_terms": "They are harmonic, from the vibrations of 12 atoms at and around the reacting bonds, with all the others held.", "warnings": "The optimiser's points go through the program's interface for dynamics, which can warn of a trajectory's energy whenever the search jumps to an unrelated structure. A real change of electronic state at a given structure shows against its single point, and is then listed as a doubt."}, "known_errors": ["Where 17 saddles from the same search were set against experiments, mostly for small molecules on silicon and metals, r²SCAN+rVV10's energy from the gas was off by 0.38 eV on average (70% of their mean size), and too low in 16. Against seven measured activation energies of eliminations from silanes, halodisilanes and germanes in the gas, r²SCAN+rVV10 with zero-point terms was off by 0.18 eV on average (8%), and missed our mark on the changes between like reactions (0.28 eV off, or about 100% of their mean size). On those molecules ωB97M-V (7%) and CCSD(T) (5%) met our marks. The highest step of one atom's removal didn't predict the measured activation energies of eight whole etches of Si and SiO₂, and missed our mark. Three of those, all by halogens or their atoms, had a stage for which no path to a stable product was found, and the other five were off by 0.8 eV on average (about 80%).", "In a random 44 steps with a whole barrier, a harder search from another seed moved that by a mean 0.04 eV (3%), and lowered no highest saddle by over 0.05 eV, but in two it found only a barrier 0.3 or 0.5 eV (5 or 48%) higher. Of eight with a partial or stray path, it lowered one by 1.05 eV (75% of those barriers' mean). Of 11 with no barrier, it gave a saddle in one. ", "Energies are electronic ones, extrapolated to no smearing, with no zero-point, thermal or entropy terms and no spin–orbit coupling. They hold for this slab and coverage, and the slab's size wasn't varied for this case.", "A surface that earlier steps prepared may not be in its lowest form. ", "Only this bond was searched, so the etchant may react more easily at another. "], "doubts": ["Some of these results are doubtful; see the notes after them."], "reacting_bonds": {"mechanism_searched": "A search for the cleavage of just this bond found no path from the whole etchant and surface. So this one asked only for one F–F bond's parting beside it, and the equation tells what followed.", "how_the_search_began": "side on", "bonds_to_break": ["F85–F86"], "pairs_that_the_search_drew_together": ["Si49–F85", "Si41–F86"], "bonds_free_to_break_or_stay": ["Si49–Si41"]}, "outcome": "One saddle was found on the path.", "values": [{"quantity": "barrier", "definition": "The energy of the saddle less that of the path's start.", "eV": {"r²SCAN+rVV10": 0.03, "HSE06-D3(BJ)": 0.09, "rev-vdW-DF2": 0.06, "RPBE": 0.18}, "agreement": "The slab's 3 methods with dispersion span 0.06 eV.", "zero_point_term_to_add_eV": {"r²SCAN+rVV10": 0.0}}, {"quantity": "saddle's energy from the gas", "definition": "The energy of the saddle less that of the reactants apart. It's negative where the saddle lies below the gas's level.", "eV": {"r²SCAN+rVV10": -0.13, "HSE06-D3(BJ)": 0.04, "rev-vdW-DF2": -0.04, "RPBE": 0.3}, "agreement": "The slab's 3 methods with dispersion disagree on the sign, and span 0.17 eV, or 131% of r²SCAN+rVV10's value. RPBE, without dispersion, has the opposite sign to r²SCAN+rVV10.", "zero_point_term_to_add_eV": {"r²SCAN+rVV10": 0.02}}, {"quantity": "reverse barrier", "definition": "The energy of the saddle less that of the path's end.", "eV": {"r²SCAN+rVV10": 5.77, "HSE06-D3(BJ)": 5.55, "rev-vdW-DF2": 5.52, "RPBE": 5.03}, "agreement": "The slab's 3 methods with dispersion span 0.25 eV, or 4% of r²SCAN+rVV10's value.", "zero_point_term_to_add_eV": {"r²SCAN+rVV10": -0.04}}, {"quantity": "largest rise", "definition": "Each method's own largest rise from one state to a later one, between the reactants and the products, among the states that it calculated. In r²SCAN+rVV10 it's from the path's start to the saddle.", "eV": {"r²SCAN+rVV10": 0.03, "HSE06-D3(BJ)": 0.09, "rev-vdW-DF2": 0.06, "RPBE": 0.3}, "agreement": "The slab's 3 methods with dispersion span 0.06 eV.", "zero_point_term_to_add_eV": {"r²SCAN+rVV10": 0.0}}, {"quantity": "adsorption energy", "definition": "The energy of the path's start less that of the reactants apart. It's negative where the gas binds, before it reacts. Only places near the reacting sites were searched.", "eV": {"r²SCAN+rVV10": -0.16, "HSE06-D3(BJ)": -0.05, "rev-vdW-DF2": -0.1, "RPBE": 0.12}, "agreement": "The slab's 3 methods with dispersion agree on the sign, and span 0.11 eV, or 69% of r²SCAN+rVV10's value. RPBE, without dispersion, has the opposite sign to r²SCAN+rVV10.", "zero_point_term_to_add_eV": {"r²SCAN+rVV10": 0.02}}, {"quantity": "reaction energy", "definition": "The energy of the path's end less that of the reactants apart. It's negative where the step releases energy. The product is the minimum in which this path ends, and may not be the lowest.", "eV": {"r²SCAN+rVV10": -5.9, "HSE06-D3(BJ)": -5.51, "rev-vdW-DF2": -5.56, "RPBE": -4.73}, "agreement": "The slab's 3 methods with dispersion agree on the sign, and span 0.39 eV, or 7% of r²SCAN+rVV10's value. RPBE, without dispersion, has the same sign as r²SCAN+rVV10.", "zero_point_term_to_add_eV": {"r²SCAN+rVV10": 0.06}}], "rate_constants": {"about": "log₁₀ of rates in s⁻¹ over one saddle at one site, by harmonic transition-state theory. Each takes its method's energies, and r²SCAN+rVV10's quantum vibrations of the atoms that the zero-point terms cover, with those under 50 cm⁻¹ raised to that. The spread is that of the methods with dispersion. It isn't the whole error, since tunnelling, other paths, anharmonic motion and the other atoms' entropy are left out. None is given where a barrier is too low for the theory, or from a molecule that the method binds by under 3kT. They haven't been checked against measurements, and aren't rates of growth or etching.", "tables": [{"of": "From the gas over the saddle. It's for a free site and an ideal gas at 1 Torr, and holds while adsorbed molecules mostly desorb again. None is given where they would mostly fill the site.", "rates": [{"celsius": 25, "log10_per_second": {"r²SCAN+rVV10": 4.6, "HSE06-D3(BJ)": 1.8, "rev-vdW-DF2": 3.1, "RPBE": -2.7}, "spread_in_decades": 2.8}, {"celsius": 250, "log10_per_second": {"r²SCAN+rVV10": 4.0, "HSE06-D3(BJ)": 2.4, "rev-vdW-DF2": 3.1, "RPBE": -0.1}, "spread_in_decades": 1.6}, {"celsius": 600, "log10_per_second": {"r²SCAN+rVV10": 3.8, "HSE06-D3(BJ)": 2.9, "rev-vdW-DF2": 3.3, "RPBE": 1.3}, "spread_in_decades": 0.9}]}, {"of": "From the path's start over the saddle. The molecule can desorb instead, so this doesn't rank gases by how readily they react.", "rates": [{"celsius": 25, "log10_per_second": {"r²SCAN+rVV10": null, "HSE06-D3(BJ)": null, "rev-vdW-DF2": 11.0, "RPBE": null}}]}, {"of": "Backwards from the path's end over the saddle.", "rates": [{"celsius": 25, "log10_per_second": {"r²SCAN+rVV10": -83.1, "HSE06-D3(BJ)": -79.2, "rev-vdW-DF2": -78.8, "RPBE": -70.5}, "spread_in_decades": 4.3}, {"celsius": 250, "log10_per_second": {"r²SCAN+rVV10": -41.1, "HSE06-D3(BJ)": -38.9, "rev-vdW-DF2": -38.6, "RPBE": -33.9}, "spread_in_decades": 2.5}, {"celsius": 600, "log10_per_second": {"r²SCAN+rVV10": -18.8, "HSE06-D3(BJ)": -17.4, "rev-vdW-DF2": -17.3, "RPBE": -14.5}, "spread_in_decades": 1.5}]}]}, "notes": ["In the potential, 2 of the 9 paths that were found reached the product with no saddle."], "states": {"about": "All of these are r²SCAN+rVV10's, unless a key names another method. An atom's number is its place in the cell, and a bonded neighbour is any atom within about 1.3 times the sum of the covalent radii, which at a saddle can be a mere contact. Energies count from the surface before the step, with any arriving gas far away. An imaginary wavenumber is from DFT's curvature along a direction that the optimiser's model gave, so its size is a lower limit. Bader's charges are left out where their basins were doubtful, and on a slab with covalent bonds between like atoms, where their signs can mislead. Löwdin's are on another scale, and are too positive by the electrons that their orbitals miss, as their mean shows. A slab's gap and edges are those of the whole thin slab at its k-points, surface states and underside included, so they aren't the material's own. Those points omit Γ, so they can overstate even the slab's gap, and serve only to compare states. Where a molecule has no bound empty level, its LUMO is a state of its box. The dipole is the whole cell's, and is positive where its positive end is on top.", "in_order": [{"state": "the surface before the step", "is": "a minimum", "lengths_Å": {"Si49–Si41": 2.33}, "bonded_neighbours_Å": {"Si41": "Si49 2.33, Si50 2.35, Si34 2.36, Si37 2.36", "Si49": "F73 1.57, F81 1.60, F83 1.60, Si41 2.33"}, "loewdin_charges_e": {"Si41": -0.1, "Si49": 1.7, "mean of all atoms": 0.05}, "gap_eV": {"r²SCAN+rVV10": 1.62, "HSE06-D3(BJ)": 2.08}, "band_edges_from_the_vacuum_eV": {"r²SCAN+rVV10": {"highest_filled": -6.91, "lowest_empty": -5.29}, "HSE06-D3(BJ)": {"highest_filled": -7.3, "lowest_empty": -5.23}}, "dipole_e_Å": -1.1}, {"state": "the arriving gas", "is": "a molecule of F₂", "lengths_Å": {"F85–F86": 1.4}, "bonded_neighbours_Å": {"F85": "F86 1.40", "F86": "F85 1.40"}, "loewdin_charges_e": {"F85": 0.02, "F86": 0.02, "mean of all atoms": 0.02}, "homo_lumo_gap_eV": {"r²SCAN+rVV10": 4.73, "HSE06-D3(BJ)": 7.19}}, {"state": "the path's start", "is": "a minimum", "energy_eV": -0.16, "lengths_Å": {"F85–F86": 1.4, "Si49–F85": 4.79, "Si41–F86": 5.39, "Si49–Si41": 2.33}, "bonded_neighbours_Å": {"Si41": "Si49 2.33, Si50 2.35, Si34 2.36, Si37 2.36", "Si49": "F73 1.57, F83 1.60, F81 1.60, Si41 2.33", "F85": "F86 1.40", "F86": "F85 1.40"}, "loewdin_charges_e": {"Si41": -0.1, "Si49": 1.7, "F85": 0.03, "F86": 0.01, "mean of all atoms": 0.04}, "gap_eV": {"r²SCAN+rVV10": 1.51, "HSE06-D3(BJ)": 2.08}, "dipole_e_Å": -1.09}, {"state": "the saddle", "is": "a saddle", "energy_eV": -0.13, "lengths_Å": {"F85–F86": 1.4, "Si49–F85": 4.74, "Si41–F86": 4.64, "Si49–Si41": 2.33}, "imaginary_wavenumber_per_cm": 43, "bonded_neighbours_Å": {"Si41": "Si49 2.33, Si50 2.35, Si34 2.36, Si37 2.36", "Si49": "F73 1.57, F81 1.60, F83 1.60, Si41 2.33", "F85": "F86 1.40", "F86": "F85 1.40"}, "loewdin_charges_e": {"Si41": -0.1, "Si49": 1.7, "F85": 0.04, "F86": 0.0, "mean of all atoms": 0.04}, "gap_eV": {"r²SCAN+rVV10": 0.99, "HSE06-D3(BJ)": 2.07}, "dipole_e_Å": -1.06}, {"state": "the path's end", "is": "a minimum", "energy_eV": -5.9, "lengths_Å": {"F85–F86": 5.22, "Si49–F85": 4.19, "Si41–F86": 3.23, "Si49–Si41": 2.37}, "bonded_neighbours_Å": {"Si41": "Si50 2.34, Si37 2.36, Si49 2.37, Si34 2.37", "Si49": "F73 1.57, F81 1.61, F83 1.62, F84 1.98, Si41 2.37", "F85": "Si52 1.62", "F86": "Si50 1.77, Si42 1.82"}, "loewdin_charges_e": {"Si41": -0.14, "Si49": 1.71, "F85": -0.49, "F86": -0.39, "mean of all atoms": 0.05}, "gap_eV": {"r²SCAN+rVV10": 1.05, "HSE06-D3(BJ)": 1.47}, "dipole_e_Å": -1.25, "other_bonds_since_the_reactants": "Si42–F86, Si50–F86 and Si52–F85 formed, and Si42–Si50 parted"}]}, "structures": {"about": "Positions in Å of the reacting groups and the atoms that hold them, with the vacuum along +z. The minima and saddles are r²SCAN+rVV10's. The slab is periodic in its plane, so two bonded atoms may be printed a cell apart.", "the path's start": "Si34 2.75 8.22 12.44; Si37 5.34 5.40 12.36; Si41 4.15 6.88 13.77; Si42 6.89 9.51 13.73; Si49 2.81 6.53 15.64; Si50 6.02 7.72 14.93; Si52 5.48 2.66 15.02; F73 3.35 5.71 16.86; F81 1.25 6.25 15.44; F83 2.76 8.05 16.15; F84 2.74 4.46 14.65; F85 4.73 10.14 18.14; F86 5.43 10.87 17.17", "the saddle": "Si34 2.75 8.23 12.44; Si37 5.33 5.41 12.35; Si41 4.16 6.88 13.77; Si42 6.88 9.50 13.75; Si49 2.81 6.54 15.64; Si50 6.03 7.69 14.93; Si52 5.51 2.68 15.01; F73 3.34 5.71 16.86; F81 1.25 6.27 15.43; F83 2.78 8.06 16.14; F84 2.73 4.46 14.66; F85 4.88 10.25 17.76; F86 5.17 10.54 16.42", "the path's end": "Si34 2.77 8.22 12.47; Si37 5.38 5.33 12.37; Si41 4.08 6.73 13.77; Si42 7.00 9.71 13.59; Si49 2.62 6.33 15.58; Si50 5.85 7.14 15.24; Si52 5.22 2.91 15.47; F73 2.97 5.67 16.96; F81 1.03 6.27 15.31; F83 2.70 7.91 15.96; F84 2.56 4.49 14.85; F85 4.03 13.36 16.48; F86 6.20 8.85 14.98"}, "notes_on_the_results": {"doubts": ["By the path's end, Si42–Si50 parted too. The search didn't ask for that, and the energies include it.", "In the path's end F84 bridges Ge48 and Si49, which the equation doesn't show.", "At the saddle none of the step's own bonds is clearly forming or breaking: each is either well beyond a bond's length or little changed by the unstable mode, in which F86 moves most. So it's either a very loose saddle or that of another motion on the way, such as a group's turning. Values that rest on it are this path's, and a better path may lie lower."]}, "run_times": ["r²SCAN+rVV10 relaxation, with the learned potential PET-MAD choosing the steps, 16 runs (80 to 86 atoms): 34 to 120 s each on 16 vCPUs (AMD EPYC, Intel Xeon).", "r²SCAN+rVV10 single point, with a search for lower electronic states, 19 runs (80 to 86 atoms): 48 to 125 s each on 16 vCPUs (AMD EPYC, Intel Xeon).", "search for the lowest product with the learned potential PET-MAD and D3(BJ), 3 runs (82 to 86 atoms): 143 to 468 s each on 16 vCPUs (AMD EPYC).", "r²SCAN+rVV10 relaxation of a molecule in the DFT code, with the learned potential PET-MAD choosing the steps, 3 runs (2 to 5 atoms): 16 to 27 s each on 8 vCPUs (AMD EPYC).", "r²SCAN+rVV10 single point of a molecule in the DFT code, with a search for lower electronic states, 3 runs (2 to 5 atoms): 18 to 32 s each on 8 vCPUs (AMD EPYC).", "relaxations with the learned potential PET-MAD and D3(BJ) (84 atoms): 234 s on 8 vCPUs (AMD EPYC).", "search for the step's paths with the learned potential PET-MAD and D3(BJ), 2 runs (86 atoms): 2,045 to 3,541 s each on 16 vCPUs (AMD EPYC, Intel Xeon).", "starts for a second search with the learned potential PET-MAD and D3(BJ), 2 runs (86 atoms): 194 to 431 s each on 8 vCPUs (AMD EPYC).", "searches for saddles and their ends with a learned potential, and not DFT, 2 runs (86 atoms): 27 to 140 s each on one shared H100.", "first guesses at the step's saddles with the learned potential PET-MAD and D3(BJ) (86 atoms): 281 s on 16 vCPUs (Intel Xeon).", "relaxations with a learned potential, and not DFT (81 atoms): 14 s on one shared H100.", "checks of the proposed structures with the learned potential PET-MAD and D3(BJ) (86 atoms): 23 s on 8 vCPUs (Intel Xeon).", "rev-vdW-DF2 single point of a molecule in the DFT code, with a search for lower electronic states, 2 runs (2 to 5 atoms): 8 to 17 s each on 8 vCPUs (AMD EPYC).", "RPBE single point of a molecule in the DFT code, with a search for lower electronic states, 2 runs (2 to 5 atoms): 5 to 10 s each on 8 vCPUs (AMD EPYC).", "HSE06-D3(BJ) single point of a molecule in the DFT code, with a search for lower electronic states, 2 runs (2 to 5 atoms): 14 to 16 s each on 8 vCPUs (AMD EPYC).", "ωB97M-V single point of a molecule in the DFT code, with a search for lower electronic states, 2 runs (2 to 5 atoms): 33 to 40 s each on 8 vCPUs (AMD EPYC).", "rev-vdW-DF2 single point, with a search for lower electronic states, 3 runs (81 to 84 atoms): 66 to 90 s each on 16 vCPUs (AMD EPYC, Intel Xeon).", "RPBE single point, with a search for lower electronic states, 3 runs (81 to 84 atoms): 28 to 46 s each on 16 vCPUs (AMD EPYC, Intel Xeon).", "HSE06-D3(BJ) single point, with a search for lower electronic states, 3 runs (81 to 84 atoms): 14 to 26 s each on one H200.", "ωB97M-V single point, with a search for lower electronic states, 2 runs (81 to 84 atoms): 32 to 35 s each on one H200.", "r²SCAN+rVV10 force constants by finite differences in the DFT code, 6 runs (81 to 86 atoms): 572 to 1,294 s each on 16 vCPUs (AMD EPYC 9755, Intel Xeon 6975P-C).", "r²SCAN+rVV10 force constants by finite differences in the DFT code, 2 runs (2 to 5 atoms): 20 to 86 s each on 8 vCPUs (AMD EPYC).", "r²SCAN+rVV10 search for saddles and their ends in the DFT code, with the learned potential PET-MAD choosing the steps (86 atoms): 965 s on 16 vCPUs (AMD EPYC).", "rev-vdW-DF2 single points on 3 structures in the DFT code, with a search for lower electronic states (86 atoms): 692 s on 16 vCPUs (Intel Xeon).", "RPBE single points on 3 structures in the DFT code, with a search for lower electronic states (86 atoms): 145 s on 16 vCPUs (AMD EPYC).", "HSE06-D3(BJ) single points on 3 structures in the DFT code, with a search for lower electronic states (86 atoms): 43 s on one H200.", "search for open lines to the bond with the learned potential PET-MAD and D3(BJ) (86 atoms): 498 s on 16 vCPUs (Intel Xeon).", "r²SCAN+rVV10 search for a direct attack in the DFT code, with the learned potential PET-MAD choosing the steps, 2 runs (86 atoms): 1,126 to 1,595 s each on 16 vCPUs (AMD EPYC, Intel Xeon)."]}